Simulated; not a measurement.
{"formula": "C4H8MnN2O6", "space_group": "C2/c", "property": "phonon spectrum", "method": {"name": "harmonic phonons by finite displacements in r²SCAN+U+rVV10", "program": "The DFT code for the forces and phonopy 4.13 for the interpolation, with our own scripts for the force constants and sums", "known_error": "In our tests of r²SCAN on magnetic insulators, mostly with a U, the highest optical frequency at Γ, without any longitudinal shift, was typically 1% from the measured one and at worst 35% (17 crystals), and the entropy, which lacks the spins' part, up to 22% too low (4)."}, "notes": ["The force constants are from frozen waves at 6 distinct wavevectors, on a superlattice that is at least 15 Å across.", "The LO–TO splitting is from Born charges and ε∞ found by perturbation theory with PBEsol+U, on the crystal as relaxed in PBEsol+U, with a U of 3.9 eV on Mn, so the longitudinal modes and the highest frequency are less sure than the rest.", "The optical frequencies at Γ are without the shift of the longitudinal modes.", "The sums over the modes are given whether or not the crystal survives to each temperature, and leave out anharmonicity, thermal expansion and the spins' part.", "An instability between the calculated wavevectors could be missed, as could a weak one to a uniform strain.", "The Debye temperature is that of a Debye spectrum with the same mean frequency, and can lie far from the usual one, which rests on the sound waves.", "The dispersion's lines are in the reciprocal axes of the conventional cell, and run from Γ up to the wave that doubles the primitive cell. A point with * is interpolated, which is least sure for the lowest branches, and can make a real mode imaginary. At ζ = 0 the longitudinal modes have their shift for that direction. Only the lowest and the highest modes are listed, and … stands for the rest.", "Wavevectors q are in the reciprocal axes of the conventional cell.", "The remaining notes are on the crystal's structure and ground state.", "In our tests on oxides of divalent Mn or Ni, the gap in r²SCAN with a U was mostly too narrow, by up to 1.8 eV.", "r²SCAN+U+rVV10 can choose the wrong magnetic order, or give one to a crystal that really has none."], "caution": "The crystal's structure or ground state is in some doubt; see the notes after the results.", "structure": {"cell": {"a": 12.72, "b": 8.755, "c": 8.089, "beta": 115}, "sites": [["N", "8f", 0.0704, 0.2085, 0.3978], ["H", "4e", 0, 0.4031, 0.25], ["H", "4e", 0, 0.6897, 0.25], ["H", "8f", 0.076, 0.0917, 0.3972], ["H", "8f", 0.1215, 0.2693, 0.512], ["H", "8f", 0.2476, 0.0671, 0.6738], ["Mn", "4c", 0.25, 0.25, 0], ["C", "4e", 0, 0.279, 0.25], ["C", "4e", 0, 0.8156, 0.25], ["C", "8f", 0.2092, 0.4928, 0.7062], ["O", "8f", 0.09, 0.1176, 0.86], ["O", "8f", 0.1639, 0.4461, 0.0517], ["O", "8f", 0.2078, 0.3513, 0.7343]], "relaxed_in": "r²SCAN+U+rVV10 (U = 1.7 eV on Mn)", "starting_structure": "a measured one from the Crystallography Open Database"}, "values": {"has_imaginary_modes": false, "highest_frequency_cm-1": 3393, "optical_frequencies_at_gamma_cm-1": [48, 61, 66, 74, 82, 94, 95, 99, 106, 112, 119, 120, 122, 123, 123, 126, 139, 139, 142, 144, 157, 160, 168, 176, 177, 182, 185, 187, 189, 198, 207, 207, 210, 213, 224, 229, 233, 234, 236, 256, 258, 258, 259, 269, 273, 287, 298, 298, 315, 316, 344, 608, 611, 757, 766, 776, 784, 789, 790, 791, 794, 798, 811, 823, 838, 887, 901, 1054, 1054, 1056, 1056, 1059, 1060, 1106, 1111, 1130, 1130, 1167, 1168, 1341, 1341, 1373, 1374, 1378, 1380, 1380, 1383, 1389, 1391, 1393, 1394, 1405, 1406, 1454, 1457, 1577, 1585, 1592, 1603, 1611, 1612, 1626, 1678, 1696, 1703, 1745, 1751, 2978, 2980, 2982, 2983, 2983, 2983, 3174, 3174, 3190, 3193, 3253, 3264, 3327, 3327, 3337, 3342], "highest_longitudinal_frequency_at_gamma_cm-1": 3393, "frequencies_at_zone_boundary_cm-1": {"q = (1, 0, 0)": [36, 42, 43, 57, 67, 70, 73, 81, 84, 88, 97, 99, 100, 106, 111, 111, 118, 122, 135, 138, 140, 152, 162, 163, 163, 167, 172, 176, 178, 179, 184, 188, 197, 200, 212, 213, 218, 222, 225, 235, 239, 248, 250, 257, 269, 270, 273, 282, 296, 307, 309, 311, 319, 323, 608, 609, 764, 770, 787, 789, 789, 790, 790, 792, 796, 810, 825, 839, 891, 897, 1055, 1056, 1056, 1056, 1058, 1058, 1106, 1111, 1129, 1130, 1167, 1168, 1341, 1344, 1374, 1374, 1379, 1380, 1384, 1384, 1390, 1392, 1394, 1394, 1404, 1412, 1456, 1457, 1578, 1585, 1600, 1605, 1611, 1637, 1640, 1652, 1700, 1710, 1747, 1758, 2978, 2982, 2982, 2982, 2983, 2984, 3174, 3174, 3194, 3205, 3258, 3258, 3327, 3327, 3341, 3345], "q = (1, 0, 1/2)": [37, 37, 48, 48, 70, 70, 82, 82, 82, 82, 94, 94, 111, 111, 120, 120, 127, 127, 142, 142, 147, 147, 153, 153, 167, 167, 173, 173, 180, 180, 184, 184, 188, 188, 209, 209, 215, 215, 236, 236, 244, 244, 256, 256, 262, 262, 286, 286, 292, 292, 301, 301, 338, 338, 609, 609, 763, 763, 787, 787, 789, 789, 793, 793, 806, 806, 834, 834, 896, 896, 1055, 1055, 1056, 1056, 1059, 1059, 1109, 1109, 1130, 1130, 1168, 1168, 1341, 1341, 1374, 1374, 1380, 1380, 1382, 1382, 1391, 1391, 1394, 1394, 1406, 1406, 1456, 1456, 1589, 1589, 1601, 1601, 1612, 1612, 1656, 1656, 1699, 1699, 1751, 1751, 2980, 2980, 2982, 2982, 2983, 2983, 3174, 3174, 3192, 3192, 3259, 3259, 3327, 3327, 3339, 3339], "q = (1/2, 1/2, 1/2)": [39, 47, 50, 50, 63, 70, 70, 74, 80, 96, 97, 101, 105, 110, 115, 122, 128, 130, 131, 133, 139, 145, 155, 158, 163, 169, 170, 177, 178, 181, 188, 191, 195, 201, 205, 210, 215, 222, 227, 233, 237, 244, 248, 254, 259, 274, 276, 290, 294, 306, 309, 313, 316, 332, 608, 609, 754, 771, 784, 786, 788, 790, 791, 793, 804, 808, 831, 833, 890, 900, 1055, 1055, 1056, 1056, 1059, 1060, 1108, 1108, 1130, 1130, 1167, 1168, 1341, 1342, 1377, 1378, 1380, 1381, 1381, 1383, 1392, 1392, 1392, 1396, 1405, 1408, 1455, 1456, 1575, 1588, 1599, 1607, 1624, 1630, 1641, 1651, 1698, 1702, 1752, 1755, 2980, 2981, 2981, 2982, 2983, 2984, 3174, 3174, 3193, 3195, 3256, 3262, 3327, 3330, 3341, 3352], "q = (0, 0, 1/2)": [49, 49, 59, 59, 71, 71, 77, 77, 84, 84, 91, 91, 110, 110, 117, 117, 127, 127, 132, 132, 144, 144, 158, 158, 163, 163, 176, 176, 179, 179, 189, 189, 203, 203, 215, 215, 218, 218, 233, 233, 236, 236, 249, 249, 263, 263, 287, 287, 293, 293, 296, 296, 344, 344, 610, 610, 759, 759, 785, 785, 790, 790, 791, 791, 808, 808, 830, 830, 895, 895, 1054, 1054, 1056, 1056, 1059, 1059, 1109, 1109, 1130, 1130, 1168, 1168, 1343, 1343, 1374, 1374, 1380, 1380, 1382, 1382, 1392, 1392, 1395, 1395, 1408, 1408, 1456, 1456, 1580, 1580, 1597, 1597, 1625, 1625, 1650, 1650, 1705, 1705, 1760, 1760, 2980, 2980, 2982, 2982, 2984, 2984, 3174, 3174, 3200, 3200, 3261, 3261, 3328, 3328, 3345, 3345], "q = (1/2, 1/2, 0)": [50, 51, 59, 65, 69, 77, 81, 84, 88, 90, 91, 98, 102, 106, 109, 120, 128, 128, 135, 139, 141, 146, 156, 156, 157, 160, 160, 176, 178, 179, 188, 188, 197, 205, 209, 214, 222, 226, 226, 230, 236, 245, 248, 251, 261, 271, 280, 285, 289, 291, 299, 300, 344, 346, 608, 610, 763, 766, 777, 786, 789, 791, 792, 794, 800, 810, 822, 840, 894, 895, 1055, 1055, 1056, 1056, 1059, 1059, 1106, 1110, 1130, 1130, 1167, 1168, 1341, 1342, 1377, 1377, 1380, 1380, 1383, 1385, 1391, 1391, 1394, 1394, 1406, 1409, 1455, 1456, 1579, 1586, 1590, 1597, 1624, 1632, 1653, 1658, 1700, 1701, 1750, 1754, 2979, 2980, 2982, 2982, 2984, 2984, 3174, 3174, 3193, 3195, 3258, 3259, 3326, 3330, 3342, 3358]}, "dispersion_cm-1": {"(ζ, 0, 0)": {"ζ = 0": [0, 0, 0, 48, 61, 66, 74, 82, 95, 95, 99, 106, 112, 120, 120, 122, 123, "…", 3264, 3327, 3334, 3337, 3342], "ζ = 1/2*": [23, 25, 54, 58, 64, 67, 71, 80, 86, 90, 93, 99, 111, 115, 117, "…", 3261, 3327, 3330, 3339, 3342], "ζ = 1": [36, 42, 43, 57, 67, 70, 73, 81, 84, 88, 97, 99, 100, 107, 111, "…", 3258, 3258, 3327, 3327, 3341, 3345]}, "(0, ζ, 0)": {"ζ = 0": [0, 0, 0, 48, 61, 66, 74, 82, 94, 96, 99, 106, 112, 119, 120, 122, 123, 123, "…", 3264, 3327, 3327, 3337, 3393], "ζ = 1/2*": [27, 50, 65, 67, 70, 73, 76, 84, 85, 91, 94, 102, 103, 109, 110, "…", 3262, 3326, 3329, 3338, 3369], "ζ = 1": [36, 42, 43, 57, 67, 70, 73, 81, 84, 88, 97, 99, 100, 107, 111, "…", 3258, 3258, 3327, 3327, 3341, 3345]}, "(0, 0, ζ)": {"ζ = 0": [0, 0, 0, 48, 61, 66, 74, 82, 95, 95, 99, 106, 112, 119, 120, 122, 123, "…", 3264, 3327, 3337, 3342, 3346], "ζ = 1/4*": [27, 33, 54, 58, 65, 68, 74, 75, 85, 91, 93, 97, 111, 114, 117, "…", 3263, 3326, 3334, 3343, 3346], "ζ = 1/2": [49, 49, 59, 59, 71, 71, 77, 77, 84, 84, 91, 91, 110, 110, 117, 117, 127, 127, 132, 132, 144, 144, 158, 158, 163, 163, 175, 175, 179, 179, "…", 3174, 3174, 3200, 3200, 3261, 3261, 3328, 3328, 3345, 3345]}}, "density_of_states": {"bin_width_cm-1": 200, "percent_of_modes": [27, 16, 0, 8, 5, 10, 10, 6, 7, 0, 0, 0, 0, 0, 5, 3, 5]}, "mean_frequency_cm-1": 1014, "mean_frequency_by_element_cm-1": {"N": 650, "H": 1676, "Mn": 189, "C": 904, "O": 463}, "debye_temperature_of_the_mean_frequency_K": 1945, "widest_gap_cm-1": 1209, "branch_groups": [{"branches": 54, "range_cm-1": [0, 353], "kinetic_energy_percent": {"O": 47, "C": 18, "N": 14, "Mn": 11, "H": 10}}, {"branches": 2, "range_cm-1": [608, 616], "kinetic_energy_percent": {"N": 41, "H": 37, "C": 20}}, {"branches": 10, "range_cm-1": [754, 811], "kinetic_energy_percent": {"O": 43, "H": 38, "C": 13}}, {"branches": 2, "range_cm-1": [822, 840], "kinetic_energy_percent": {"H": 83, "O": 12}}, {"branches": 2, "range_cm-1": [887, 901], "kinetic_energy_percent": {"H": 75, "C": 21}}, {"branches": 6, "range_cm-1": [1054, 1060], "kinetic_energy_percent": {"H": 55, "C": 38}}, {"branches": 2, "range_cm-1": [1106, 1111], "kinetic_energy_percent": {"H": 90}}, {"branches": 2, "range_cm-1": [1129, 1130], "kinetic_energy_percent": {"H": 92}}, {"branches": 2, "range_cm-1": [1167, 1169], "kinetic_energy_percent": {"H": 52, "N": 44}}, {"branches": 2, "range_cm-1": [1341, 1345], "kinetic_energy_percent": {"H": 79, "N": 18}}, {"branches": 12, "range_cm-1": [1373, 1414], "kinetic_energy_percent": {"H": 45, "O": 34, "C": 21}}, {"branches": 2, "range_cm-1": [1454, 1457], "kinetic_energy_percent": {"H": 39, "C": 37, "N": 23}}, {"branches": 8, "range_cm-1": [1575, 1678], "kinetic_energy_percent": {"C": 55, "H": 27, "O": 17}}, {"branches": 2, "range_cm-1": [1696, 1710], "kinetic_energy_percent": {"H": 78, "N": 12}}, {"branches": 2, "range_cm-1": [1745, 1769], "kinetic_energy_percent": {"C": 45, "N": 27, "H": 27}}, {"branches": 6, "range_cm-1": [2978, 2985], "kinetic_energy_percent": {"H": 92}}, {"branches": 2, "range_cm-1": [3173, 3174], "kinetic_energy_percent": {"H": 91}}, {"branches": 2, "range_cm-1": [3190, 3225], "kinetic_energy_percent": {"H": 96}}, {"branches": 2, "range_cm-1": [3253, 3264], "kinetic_energy_percent": {"H": 95}}, {"branches": 4, "range_cm-1": [3325, 3393], "kinetic_energy_percent": {"H": 90, "N": 10}}], "zero_point_energy_meV_per_atom": 188.6, "vibrational_free_energy_meV_per_atom": {"50 K": 188, "100 K": 187, "200 K": 179, "298 K": 166, "600 K": 104, "1000 K": -18}, "vibrational_entropy_J_per_K_mol_atoms": {"50 K": 1.6, "100 K": 4.8, "200 K": 10.5, "298 K": 14.7, "600 K": 24.4, "1000 K": 33.8}, "isochoric_heat_capacity_J_per_K_mol_atoms": {"50 K": 3.0, "100 K": 6.5, "200 K": 9.7, "298 K": 11.6, "600 K": 16.4, "1000 K": 19.9}, "isochoric_specific_heat_at_298_K_J_per_g_K": 1.04, "mean_on_site_force_constant_N_per_m": {"N": 887, "H": 234, "Mn": 147, "C": 936, "O": 417}, "rms_displacement_along_one_axis_at_298_K_Å": {"N": 0.187, "H": 0.245, "Mn": 0.129, "C": 0.161, "O": 0.168}, "rms_displacement_along_one_axis_at_0_K_Å": {"N": 0.084, "H": 0.151, "Mn": 0.05, "C": 0.073, "O": 0.076}, "rms_displacement_by_axis_at_298_K_Å": {"N": {"a": 0.229, "b": 0.16, "c": 0.197}, "H": {"a": 0.311, "b": 0.184, "c": 0.267}, "Mn": {"a": 0.153, "b": 0.115, "c": 0.132}, "C": {"a": 0.185, "b": 0.138, "c": 0.172}, "O": {"a": 0.199, "b": 0.145, "c": 0.179}}}, "ground_state": {"method": "r²SCAN+U+rVV10", "program": "dft", "energy_above_hull_meV_per_atom": 125, "magnetic_order": "antiferromagnetic"}, "notes_on_the_results": {"notes": ["The zone's boundary is listed only where a wave doubles the cell. The softest mode there has 44% of its kinetic energy on O, 38% on Mn and 12% on C.", "The forces are those of its calculated antiferromagnetic order at 0 K.", "The remaining notes are on the crystal's structure and ground state.", "Its volume ends 6% smaller than in the measured structure from which it began.", "In rougher runs, whose k-points may differ, another magnetic order lies only 2.1 meV per Mn above the one that is given, and has a gap in r²SCAN+U+rVV10 that is about 0.3 eV narrower."]}, "run_times": {"this_property": ["r²SCAN+U+rVV10 single point, 300 runs (spin-polarised): from 14 s (42 atoms, 32 k-points) to 79 s (84 atoms, 16 k-points) on 16 vCPUs, summing to 2.7 h.", "PBEsol+U single point (42 atoms, 24 k-points, spin-polarised): 9 s on 16 vCPUs (AMD EPYC).", "PBEsol+U relaxation, 3 runs (42 atoms, spin-polarised): from 15 s (24 k-points, 2 steps) to 29 s (96 k-points, 2 steps) on 16 vCPUs (AMD EPYC), summing to 70 s.", "PBEsol+U single point with band energies, 2 runs (42 atoms, 96 k-points, spin-polarised): 47 s (bands at 82 k-points) and 50 s (bands at 120 k-points) on 16 vCPUs (AMD EPYC).", "PBEsol+U DFPT permittivity and Born charges with their ground state (42 atoms, 24 k-points, further k-points of its own for the field's response, spin-polarised): 65 s on 16 vCPUs (AMD EPYC).", "phonopy, phonon spectrum and thermal properties from given force constants (42 atoms): 20 s on 4 vCPUs (AMD EPYC).", "phonopy, phonon density of states from given force constants (42 atoms): 7 s on 4 vCPUs (AMD EPYC).", "phonopy, phonon dispersion from given force constants (42 atoms): 2 s on 4 vCPUs (AMD EPYC).", "Together these used 45 vCPU-hours."]}}